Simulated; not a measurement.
{"formula": "Ag3Al", "space_group": "I4/mmm", "property": "orbital make-up of the electronic states", "method": {"name": "r²SCAN, with Löwdin's projections of the states", "program": "our DFT code", "known_error": "In our tests on 61 crystals, our DFT code and VASP agreed within 0.05 eV on a centre and 1 point on a share nine times in ten, but another choice of orbitals often changes a share by 10 to 60% of itself, and typically moves a centre by 0.1 eV, or by 0.3 for an early metal's d and 0.7 for a metal's p."}, "notes": ["Our DFT code projects the states on free atoms' orbitals, made orthogonal by Löwdin's method, and our own script averages over energy, so counts and shares are approximate.", "A shell's centre is the mean energy of the middle 80% of its filled states, over all its element's atoms, and its marks are the means around their 10% and 90% points. Its count includes its share of the bonds, so a formally empty shell has one too.", "Energies are from the Fermi level, and states are counted down to −12 eV, or −17 for Al 3p. A shell may have gaps between its marks, so its centre is a mean and needn't be a level. Weight in a distant band can pull a mark far out, and the centre too.", "Densities of states are of both spins, and are converged to about 5%, except beside narrow peaks and in dips. Those at the Fermi level are averaged over about 0.1 eV, so beside a steep edge they take in its tail."], "caution": "Some of these results are doubtful; see the notes after them.", "values": {"filled_shells": {"Ag 4d": {"electrons_per_atom": 9.8, "centre_eV": -5.28, "lower_mark_eV": -6.6, "upper_mark_eV": -3.9}, "Al 3p": {"electrons_per_atom": 2.6, "centre_eV": -3.46, "lower_mark_eV": -6.8, "upper_mark_eV": -0.5}}, "states_at_the_fermi_level_per_eV_per_atom": 0.3, "mean_states_per_eV_per_atom_in_ranges_from_the_fermi_level": {"−1.5 to 0 eV": 0.3, "−0.3 to 0 eV": 0.3, "0 to 0.3 eV": 0.29, "0 to 1.5 eV": 0.24}, "shares_at_the_fermi_level_percent": {"Al 3p": 45, "Ag 4d": 13, "the rest": 43}, "states_at_the_fermi_level_per_eV_per_atom_of_its_element": {"Ag 4d": 0.051, "Al 3p": 0.54}}, "structure": {"cell": {"a": 4.033, "c": 8.182}, "sites": [["Ag", "2a", 0, 0, 0], ["Ag", "4d", 0, 0.5, 0.25], ["Al", "2b", 0, 0, 0.5]], "relaxed_in": "r²SCAN", "starting_structure": "a calculated one from the Alexandria database"}, "ground_state": {"method": "r²SCAN", "program": "our DFT code", "energy_above_hull_meV_per_atom": 36, "magnetic_order": "none"}, "notes_on_the_results": {"notes": ["Within 1.5 eV of the Fermi level the density of states, per eV and atom and averaged over about 0.1 eV, is highest (0.31) at the lower end of that range. Within 1.5 eV of the Fermi level it is lowest (0.20) at +0.80 eV.", "The rest of the states lies in shells that aren't named, such as most elements' outer s, or in no orbital, as between the atoms. At the Fermi level it is so large that the named shells are a poor description. Most metals' empty p shells aren't projected on, so their neighbours' counts and shares take in part of that weight.", "The remaining notes are on the crystal's structure and ground state.", "The crystal lies 36 meV per atom above another structure of this formula, one from the Materials Project in space group R3."]}, "run_times": {"this_property": ["Our DFT code, r²SCAN single point with density of states (4 atoms, 10×10×10 k-mesh, 18×18×18 k-mesh for the density of states): 43 s on 4 vCPUs (Intel Xeon)."]}}